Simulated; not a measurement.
{"formula": "LaAu2AlSn", "space_group": "P4/nmm", "property": "band gap", "method": {"name": "HSE06, without phonons or spin–orbit coupling", "program": "dft", "known_error": "In our tests HSE06 closed several narrow gaps, of up to 0.3 eV, and an optical one of 0.75 eV. A zero can also be false where the real crystal has a lower symmetry."}, "structure": {"origin_choice": 2, "cell": {"a": 4.532, "c": 10.958}, "sites": [["La", "2c", 0.25, 0.25, 0.2531], ["Au", "2a", 0.75, 0.25, 0], ["Au", "2c", 0.25, 0.25, 0.6126], ["Al", "2b", 0.75, 0.25, 0.5], ["Sn", "2c", 0.25, 0.25, 0.857]], "relaxed_in": "r²SCAN", "starting_structure": "a calculated one from the Open Quantum Materials Database"}, "values": {"band_gap_eV": 0.0, "band_gap_with_spin_orbit_eV": null}, "ground_state": {"method": "r²SCAN", "program": "dft", "energy_above_hull_meV_per_atom": 0, "band_gap_eV": 0.0, "band_gap_with_spin_orbit_eV": 0.0, "magnetic_order": "none"}, "notes_on_the_results": {"notes": ["HSE06 with spin–orbit coupling wasn't run, since so plain a metal would have no gap with it either."]}, "run_times": {"this_property": ["HSE06 single point with band energies (10 atoms, 72 k-points, bands at 6 k-points): 48 s on 16 vCPUs (Intel Xeon)."]}}